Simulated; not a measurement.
{"formula": "Ho3Co4Ge13", "space_group": "Pm-3n", "property": "electric field gradients and quadrupole couplings", "method": {"name": "r²SCAN", "program": "our DFT code", "known_error": "In our tests on 74 crystals, 83 quadrupole couplings of various elements lay typically 10% from the measured ones, and within 25% four times in five, though small ones can be far off."}, "notes": ["The gradients are for atoms at rest. Vzz is the tensor's principal value of largest size. A coupling is the size of eQVzz/h, for the isotope's tabulated quadrupole moment Q (Stone, IAEA, INDC(NDS)-0833, 2021). A site's number counts its element's sites in the structure's order.", "In our tests on five metals of lanthanides with 4f in the core, each relaxed in both codes, our DFT code's and VASP's gradients at atoms other than the lanthanide and Pt differed by up to a quarter, and small ones and their asymmetries by more.", "Any hyperfine field from the 4f moments of Ho is left out.", "The remaining notes are on the crystal's structure and ground state.", "Ho is calculated as trivalent, with its 4f electrons held in the core, so their moment and levels are left out. Its PAW file is pslibrary's, regenerated with an added f projector that was set by agreement with VASP.", "r²SCAN puts the magnetic metals Cr, Fe and Co too low in energy beside many of their compounds, so one that has been made can seem unstable, most of all where that element is among its competing phases."], "values": {"sites": {"Ho": {"Vzz_1e21_V_per_m2": null}, "Co": {"Vzz_1e21_V_per_m2": 1.74, "asymmetry": 0.0, "Vzz_axis": "along ⟨111⟩", "isotope": "59Co", "quadrupole_coupling_size_MHz": 17.7, "highest_NQR_line_MHz": 3.79}, "Ge1": {"Vzz_1e21_V_per_m2": 0.0}, "Ge2": {"Vzz_1e21_V_per_m2": 14.5, "asymmetry": 0.62, "isotope": "73Ge", "quadrupole_coupling_size_MHz": 68.7, "highest_NQR_line_MHz": 11.1}}}, "structure": {"cell": {"a": 8.699}, "sites": [["Ho", "6c", 0.25, 0, 0.5], ["Co", "8e", 0.25, 0.25, 0.25], ["Ge", "2a", 0, 0, 0], ["Ge", "24k", 0, 0.1532, 0.3037]], "relaxed_in": "r²SCAN", "starting_structure": "a calculated one from the Materials Project"}, "ground_state": {"method": "r²SCAN", "program": "our DFT code", "energy_above_hull_meV_per_atom": 68, "magnetic_order_without_4f_moments": "none"}, "notes_on_the_results": {"notes": ["In 10²¹ V/m², Vzz comes out as +12.9 (asymmetry 0.00) at Ho. That isn't given as a value, since the 4f electrons are frozen as a round shell, which leaves out their own gradient.", "Among the atoms of Co, Vzz lies along 4 different directions.", "By Löwdin's projections, Co's d orbitals hold 8.01 electrons, and dxy + dx²−y² − (dxz + dyz)/2 − dz² is +0.07, with z along the axis of Vzz. These counts move charge from anions to cations, so they compare only between sites with like neighbours, and to about 0.03 electron. A positive imbalance makes Vzz more positive, but uneven p orbitals, which aren't counted, often outweigh it.", "At Ge2, a coarser mesh of k-points may change the gradient by up to a quarter, or by 0.04 × 10²¹ V/m² where it is small."]}, "run_times": {"this_property": ["Our DFT code, r²SCAN single point with electric field gradients, 2 runs (40 atoms): 28 s (5×5×5 k-mesh) and 62 s (256 k-points) on 16 vCPUs (Intel Xeon).", "Our DFT code, r²SCAN single point (40 atoms, 128 k-points): 23 s on 16 vCPUs (AMD EPYC).", "Together these used 30 vCPU-minutes."]}}